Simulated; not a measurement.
{"material": "Ba", "space_group": "Fm-3m (225)", "method": "Plane-wave PAW DFT in our DFT code, on a perfect, fully ordered crystal, which may really be disordered, or stable only at another pressure or temperature. The main method, r²SCAN, relaxed it at 0 K within its space group, and searched its primitive cell for a lower electronic or magnetic state. Its Fermi surface is in r²SCAN, PBEsol, LAK (the meta-GGA of Lebeda, Aschebrock and Kümmel), HSE06 and r²SCAN with spin–orbit coupling, all from that structure and any moments, with no further search. Spin–orbit coupling is left out unless it's named. The interpolated bands were cut into sheets at a row of energies, for a thermal mean at 295 K, and Chambers's formula was summed over the electrons' semiclassical orbits on them, without magnetic breakdown. Except in any section on phonons, the scattering isn't calculated. Every state is assumed to have either the same mean free path λ or the same relaxation time, whose size then cancels from the weak-field Hall coefficient. In LAK, HSE06 and r²SCAN with spin–orbit coupling the sheets are the program's coarser ones, since the run with the usual ones failed. The Hall tensors for assumed scattering in r²SCAN, PBEsol, LAK, HSE06 and r²SCAN with spin–orbit coupling, at 295 K, and any bands' parts of them, come instead from further runs, in which our own code summed the weak-field limit of Chambers's formula over the sheets' triangles, with no orbits. Those sheets were cut at the usual accuracy.", "definitions": "The Hall tensor R is that of E = (R B) × J, and is negative for electrons. Its mean is a third of its trace. The Hall density is 1/|eR|, from that mean, and counts the carriers only for a single round pocket. ρλ is the resistivity times an equal path, and its mean is that of the mean conductivity. The Hall mobility is the size of the mean R over the mean resistivity, so in an anisotropic metal it mixes directions. It's left out where the anisotropy is extreme, or puts it above the mobility for every choice of axes. The ballistic conductance is per area of the named plane. x lies along a, y in the plane of a and b, and z at right angles to both.", "tests": "Our tests, as shares of a Hall tensor's largest component (or of 0.5e-10 m³/C, if that is more), for assumed scattering: in the main method, finer meshes and sheets moved about 4,000 metals' tensors at 0 K by a median 0.3%, about one in 100 by over 10%, and the worst by 56%. Our own sum over the triangles stands in for the orbits where the usual sheets failed, where ρλ differs over tenfold between directions, or where the tensors at 0 and 295 K lie very far apart. In PBEsol, VASP with BoltzTraP2 repeated 131 cells of up to 8 atoms within a median 2.5% for equal paths and 5% for equal times, though a tenth were over about 20% off, and the worst 73%. The finer settings moved the mean transverse magnetoresistance at 100 T nm by a median 0.3% of itself and up to 20%, where it's over 0.001%. HSE06's k-mesh is twice as coarse as the others', and neither it nor the phonons' meshes were tested.", "lab_check": "Our Hall coefficients missed their lab check, which was fixed beforehand for equal paths. In 16 nonmagnetic elements at room temperature, the main method's differed from the measured ones by a median 59%, and had the wrong sign in 5 of the 14 that aren't near zero. For equal times they differed by 41%, with one of those signs wrong and another value near zero, and with the phonons' own scattering by 24% (in 15), with none wrong. Most of the measurements were taken at second hand, and one doubtful one was left out.", "series": ["Elemental metals: Hall coefficients"], "doubts": ["Some of these results are doubtful; see the notes after them."], "with_the_phonons'_scattering": {"method": "The linearised Boltzmann equation was solved at 295 K, at each functional's own 0 K lattice and without spin–orbit coupling, with harmonic phonons and their couplings from density-functional perturbation theory. It leaves out thermal expansion, anharmonicity, defects and all other scattering. The mean free path is ρλ over the resistivity, averaged over three axes.", "by_method": {"PBEsol": {"Hall_coefficient_1e-10_m3_C": 13.6, "resistivity_uohm_cm": 49.8, "mean_free_path_nm": 4.03, "Hall_mobility_cm2_V_s": 27.0, "cell_lengths_A": [6.161, 6.161, 6.161]}, "RPBE": {"Hall_coefficient_1e-10_m3_C": 40.9, "resistivity_uohm_cm": 62.8, "mean_free_path_nm": 5.62, "Hall_mobility_cm2_V_s": 65.0, "cell_lengths_A": [6.532, 6.532, 6.532]}}, "no_result": {"r²SCAN": "Its harmonic phonons have imaginary modes, of up to 0.56i meV, beside which the scattering has no converged value."}, "the_resistivity's_lab_check": "This method passed its lab check on elemental metals. At room temperature the main method differed from the measured phonon-limited resistivities of 7 nonmagnetic cubic metals by 8% on average (6 too low), and gave no value for one hexagonal one. In the one magnet, whose scattering by spins it leaves out, it was 55% too low. It differed from less certain values for Ru by 13% on average (all too low)."}, "Hall_coefficient_at_295_K_for_assumed_scattering_1e-10_m3_C": {"r²SCAN": {"equal_mean_free_paths": 27.2, "equal_relaxation_times": 45.0}, "PBEsol": {"equal_mean_free_paths": 14.3, "equal_relaxation_times": 26.8}, "LAK": {"equal_mean_free_paths": 81.5, "equal_relaxation_times": 127.0}, "HSE06": {"equal_mean_free_paths": 39.3, "equal_relaxation_times": 73.7}, "r²SCAN with spin–orbit coupling": {"equal_mean_free_paths": 28.9, "equal_relaxation_times": 42.9}}, "its_mean_for_equal_paths": {"sign": "All 5 methods with a value have it positive, though they share that assumption.", "range_across_methods_1e-10_m3_C": 67.2, "as_percent_of_their_mean_size": 180.0}, "from_that_mean": {"r²SCAN": {"sign": "as of holes", "Hall_density_1e22_per_cm3": 0.229, "Hall_density_per_atom": 0.154, "Hall_mobility_for_each_nm_of_path_cm2_V_s": 7.16}, "PBEsol": {"sign": "as of holes", "Hall_density_1e22_per_cm3": 0.437, "Hall_density_per_atom": 0.293, "Hall_mobility_for_each_nm_of_path_cm2_V_s": 4.83}, "LAK": {"sign": "as of holes", "Hall_density_1e22_per_cm3": 0.0766, "Hall_density_per_atom": 0.0514, "Hall_mobility_for_each_nm_of_path_cm2_V_s": 10.8}, "HSE06": {"sign": "as of holes", "Hall_density_1e22_per_cm3": 0.159, "Hall_density_per_atom": 0.107, "Hall_mobility_for_each_nm_of_path_cm2_V_s": 4.33}, "r²SCAN with spin–orbit coupling": {"sign": "as of holes", "Hall_density_1e22_per_cm3": 0.216, "Hall_density_per_atom": 0.145, "Hall_mobility_for_each_nm_of_path_cm2_V_s": 7.16}}, "by_band_in_r²SCAN_for_equal_paths": {"about": "The bands near the Fermi level, upwards in energy, but for those with next to no part. Two that a screw axis sticks together on a face of the zone count as one.", "bands": [{"percent_of_the_conductivity": 70.2, "part_of_the_mean_Hall_coefficient_1e-10_m3_C": 39.7}, {"percent_of_the_conductivity": 29.8, "part_of_the_mean_Hall_coefficient_1e-10_m3_C": -12.6}]}, "magnetoresistance": {"about": "The rise of the resistivity in a field, in % and to no finer than 0.001, for equal paths. It depends only on the field times the path. A mean is over fields and currents along x, y and z. These values have no lab check.", "transverse_mean": {"r²SCAN": {"100 T nm": 4.1, "1000 T nm": 140.0}, "PBEsol": {"100 T nm": 2.0, "1000 T nm": 90.0}, "LAK": {"100 T nm": 11.0, "1000 T nm": 280.0}, "HSE06": {"100 T nm": 16.0, "1000 T nm": 370.0}, "r²SCAN with spin–orbit coupling": {"100 T nm": 3.7, "1000 T nm": 140.0}}, "longitudinal_mean": {"r²SCAN": {"100 T nm": 4.0, "1000 T nm": 89.0}, "PBEsol": {"100 T nm": 1.5, "1000 T nm": 40.0}, "LAK": {"100 T nm": 11.0, "1000 T nm": 150.0}, "HSE06": {"100 T nm": 16.0, "1000 T nm": 240.0}, "r²SCAN with spin–orbit coupling": {"100 T nm": 3.6, "1000 T nm": 87.0}}}, "Fermi_surface": {"r²SCAN": {"rho_lambda_1e-16_ohm_m2": 38.0, "mean_speed_1e5_m_s": 3.08, "ballistic_conductance_1e15_S_m2": {"(001)": 0.198, "(110)": 0.199, "(111)": 0.188}}, "PBEsol": {"rho_lambda_1e-16_ohm_m2": 29.5, "mean_speed_1e5_m_s": 2.97, "ballistic_conductance_1e15_S_m2": {"(001)": 0.251, "(110)": 0.257, "(111)": 0.252}}, "LAK": {"rho_lambda_1e-16_ohm_m2": 75.2, "mean_speed_1e5_m_s": 3.11, "ballistic_conductance_1e15_S_m2": {"(001)": 0.102, "(110)": 0.0995, "(111)": 0.0943}}, "HSE06": {"rho_lambda_1e-16_ohm_m2": 90.8, "mean_speed_1e5_m_s": 3.57, "ballistic_conductance_1e15_S_m2": {"(001)": 0.0843, "(110)": 0.0828, "(111)": 0.077}}, "r²SCAN with spin–orbit coupling": {"rho_lambda_1e-16_ohm_m2": 40.4, "mean_speed_1e5_m_s": 2.92, "ballistic_conductance_1e15_S_m2": {"(001)": 0.186, "(110)": 0.187, "(111)": 0.177}}}, "at_0_K": {"Hall_coefficient_1e-10_m3_C": {"r²SCAN": {"equal_mean_free_paths": 32.6, "equal_relaxation_times": 52.1}, "LAK": {"equal_mean_free_paths": 332.0, "equal_relaxation_times": 490.0}, "HSE06": {"equal_mean_free_paths": 2060.0, "equal_relaxation_times": 5980.0}, "r²SCAN with spin–orbit coupling": {"equal_mean_free_paths": 35.9, "equal_relaxation_times": 53.6}}, "largest_change_of_a_component_with_finer_meshes_and_sheets_in_r²SCAN": {"equal_mean_free_paths": {"1e-10_m3_C": 0.069, "percent_of_the_largest_component": 0.2}, "equal_relaxation_times": {"1e-10_m3_C": 0.058, "percent_of_the_largest_component": 0.1}}}, "copper_calculated_likewise": {"Hall_coefficient_at_295_K_1e-10_m3_C": {"with_the_phonons'_scattering": {"r²SCAN": -0.399, "PBEsol": -0.389, "RPBE": -0.477}, "equal_mean_free_paths": {"r²SCAN": -0.357, "PBEsol": -0.358, "LAK": -0.35, "HSE06": -0.375}, "equal_relaxation_times": {"r²SCAN": -0.452, "PBEsol": -0.453, "LAK": -0.444, "HSE06": -0.472}}, "transverse_magnetoresistance_at_100_T_nm_percent": {"r²SCAN": 0.027, "PBEsol": 0.027, "LAK": 0.027, "HSE06": 0.028}}, "structure_in_r²SCAN": {"conventional_cell": {"lengths_A": [6.4502, 6.4502, 6.4502], "angles_deg": [90.0, 90.0, 90.0]}, "primitive_vectors_A": [[0.0, 3.2251, 3.2251], [3.2251, 0.0, 3.2251], [3.2251, 3.2251, 0.0]], "fractional_sites": [["Ba", 0.0, 0.0, 0.0]]}, "notes_on_the_results": {"doubts": ["In r²SCAN the search found a spin-polarised state 35 meV an atom lower, with next to no net moment on any atom. It wasn't taken, so the values are those of the state without spin. r²SCAN tends to overstate metals' magnetism, so the real crystal may have no such state.", "In HSE06 the program found a gap on its coarse mesh, and warned that it may be false.", "Its lattice has imaginary harmonic phonons at 295 K in r²SCAN, of up to 0.56i meV. Whether the real crystal keeps this structure wasn't calculated."]}, "run_times": ["r²SCAN relaxation of the crystal, with a search for lower electronic states, in our DFT code (1 atoms): 39 s on 32 vCPUs (Intel Xeon).", "r²SCAN Fermi sheets at 295 K, with their orbits in a magnetic field, in our DFT code (1 atoms): 155 s on 16 vCPUs (Intel Xeon).", "r²SCAN Fermi sheets at 0 K, with their orbits in a magnetic field, in our DFT code, 2 runs (1 atoms): 15 to 31 s each on 16 vCPUs (Intel Xeon).", "PBEsol Fermi sheets at 295 K, with their orbits in a magnetic field, in our DFT code (1 atoms): 65 s on 16 vCPUs (Intel Xeon).", "LAK Fermi sheets at 295 K, with their orbits in a magnetic field, in our DFT code, in which at least one calculation stopped for want of memory: 70 s on 16 vCPUs (AMD EPYC).", "LAK Fermi sheets at 295 K, with their orbits in a magnetic field, in our DFT code (1 atoms): 24 s on 16 vCPUs (AMD EPYC).", "LAK Fermi sheets at 0 K, with their orbits in a magnetic field, in our DFT code (1 atoms): 26 s on 16 vCPUs (Intel Xeon).", "HSE06 Fermi sheets at 295 K, with their orbits in a magnetic field, in our DFT code, in which at least one calculation stopped for want of memory: 44 s on 16 vCPUs (Intel Xeon).", "HSE06 Fermi sheets at 295 K, with their orbits in a magnetic field, in our DFT code (1 atoms): 42 s on 16 vCPUs (Intel Xeon).", "HSE06 Fermi sheets at 0 K, with their orbits in a magnetic field, in our DFT code (1 atoms): 46 s on 16 vCPUs (Intel Xeon).", "r²SCAN with spin–orbit coupling Fermi sheets at 295 K, with their orbits in a magnetic field, in our DFT code, in which at least one calculation stopped for want of memory: 156 s on 16 vCPUs (Intel Xeon).", "r²SCAN with spin–orbit coupling Fermi sheets at 295 K, with their orbits in a magnetic field, in our DFT code (1 atoms): 49 s on 16 vCPUs (Intel Xeon).", "r²SCAN with spin–orbit coupling Fermi sheets at 0 K, with their orbits in a magnetic field, in our DFT code (1 atoms): 35 s on 16 vCPUs (Intel Xeon).", "r²SCAN phonons and their Hall coefficient, in our DFT code (1 atoms): 182 s on 32 vCPUs (Intel Xeon).", "PBEsol relaxation of the crystal, with a search for lower electronic states, in our DFT code (1 atoms): 29 s on 32 vCPUs (Intel Xeon).", "PBEsol phonons and their Hall coefficient, in our DFT code (1 atoms): 160 s on 32 vCPUs (Intel Xeon).", "RPBE relaxation of the crystal, with a search for lower electronic states, in our DFT code (1 atoms): 27 s on 32 vCPUs (Intel Xeon).", "RPBE phonons and their Hall coefficient, in our DFT code (1 atoms): 79 s on 32 vCPUs (AMD EPYC).", "r²SCAN Fermi sheets at 295 K, for the sum over their triangles, in our DFT code (1 atoms): 86 s on 16 vCPUs (AMD EPYC).", "PBEsol Fermi sheets at 295 K, for the sum over their triangles, in our DFT code (1 atoms): 69 s on 16 vCPUs (Intel Xeon).", "LAK Fermi sheets at 295 K, for the sum over their triangles, in our DFT code (1 atoms): 501 s on 16 vCPUs (Intel Xeon).", "HSE06 Fermi sheets at 295 K, for the sum over their triangles, in our DFT code, in which at least one calculation stopped for want of memory: 47 s on 16 vCPUs (Intel Xeon).", "HSE06 Fermi sheets at 295 K, for the sum over their triangles, in our DFT code (1 atoms): 206 s on 32 vCPUs (AMD EPYC).", "r²SCAN with spin–orbit coupling Fermi sheets at 295 K, for the sum over their triangles, in our DFT code, in which at least one calculation stopped for want of memory: 97 s on 16 vCPUs (AMD EPYC).", "r²SCAN with spin–orbit coupling Fermi sheets at 295 K, for the sum over their triangles, in our DFT code (1 atoms): 113 s on 32 vCPUs (AMD EPYC)."]}